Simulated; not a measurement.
{"material": "monolayer MoSe₂ on 1T-TaS₂", "family": "contacts to monolayer semiconductors", "design": {"channel": "MoSe2", "contact": "1T-TaS2", "face": null}, "system": "monolayer MoSe₂ on 1T-TaS₂", "channel": "MoSe₂", "contact": "1T-TaS₂", "contact_structure": "1T", "contact_face": "(0001)", "method": "One unstrained sheet on a slab of the contact, relaxed in r²SCAN+rVV10 by our DFT code, with 0.1 eV of Gaussian smearing, from a structure that the learned potential PET-MAD had chosen and relaxed. The free sheet's HSE06 band edges, with spin–orbit shifts from r²SCAN in VASP, are placed by the electrostatic potential at the sheet's innermost atoms. The values are the cells' weighted mean.", "check_against_measurements": {"summary": "Against published spectra of 18 monolayers on clean conductors (such as those of Bruix et al.), hole barriers were 0.20 eV off (root mean square, and 0.64 at worst), and the change from one channel to another 0.13 eV off, while three monolayer transistors' electron barriers (Xing et al. and Liu et al.) were 0.16 to 0.63 eV under the calculated ones. The change from one contact to another is much less sure: in those spectra it was 0.23 eV off, no better than predicting no change (0.20), and in devices, mostly of thicker flakes that were calculated as one sheet, it was 0.34 eV off against 0.42, a gain that rests on one laboratory's series, with only 5 of 14 large calculated changes measured at half their size or more. One more measured contact gave no result, as its relaxation didn't settle. A later comparison, with one spectrum each of MoSSe, WSSe, PtTe₂, phosphorene, arsenene and PbI₂ (such as that of Sakano et al.), was worse: their hole barriers were 0.38 eV off (0.73 for phosphorene), and a change of channel 0.41 eV, against 0.73 for predicting none. Beyond those, only the dichalcogenides of Mo and W, PtSe₂, InSe and GaSe were compared. The other properties, the metallic compounds and most of the other contacts weren't.", "properties": {"electron barrier": {"bar": "missed, with an error of 0.23 eV in a change of contact in spectra, against 0.20 for predicting no change, though it met the bar in devices and, over all the spectra, for a change of channel", "least_change_taken_as_resolved": "0.45 eV"}, "hole barrier": {"bar": "missed, with an error of 0.23 eV in a change of contact in spectra, against 0.20 for predicting no change, though it met the bar in devices and, over all the spectra, for a change of channel", "least_change_taken_as_resolved": "0.45 eV"}}, "failed": {"a barrier's change between two contacts, against spectra": "an error in a change of 0.23 eV, against a bar of 0.40 and 0.20 for predicting no change, though it beat that against devices"}}, "limits": "This is an ideal, clean and static contact to an undoped sheet, unlike a metal that is evaporated straight onto one. The free sheet's edges are moved rigidly, which leaves out the contact's screening of the gap and the mixing of their states. Barriers read from transistors can be far lower. Only Fe, Co and Ni have spin, and no charge density wave is looked for. The sheet can shift one thin slab's work function by up to about 0.3 eV.", "definitions": "The electron barrier is the sheet's conduction edge less the Fermi level, and the hole barrier the Fermi level less its valence edge. The spacing is between the two facing planes of atoms. The work of separation parts the two without letting either relax.", "free_sheet": {"lattice_A": [3.304, 3.304], "ionisation_energy_eV": 5.622, "electron_affinity_eV": 3.817}, "values": {"electron_barrier_eV": 1.232, "hole_barrier_eV": 0.573, "work_function_of_slab_underside_eV": 5.2, "vacuum_level_change_on_adding_sheet_eV": -0.148, "rigid_work_of_separation_J_per_m2": 0.357, "spacing_between_outer_planes_A": 3.171}, "cells": [{"contact_thickness": "2 layers", "contact_strains": [-0.0184, -0.0184], "area_A2": 9.45, "weight": 0.541, "values": {"electron_barrier_eV": 1.156, "hole_barrier_eV": 0.649, "work_function_of_slab_underside_eV": 5.195, "vacuum_level_change_on_adding_sheet_eV": -0.219, "rigid_work_of_separation_J_per_m2": 0.402, "spacing_between_outer_planes_A": 3.042}, "largest_force_eV_per_A": 0.003, "structure_from_learned_potential": {"cell_A": [[3.304, 0.0, 0.0], [-1.652, 2.861, 0.0], [0.0, 0.0, 29.94]], "symbols": ["Mo", "Se", "Se", "S", "Ta", "S", "S", "Ta", "S"], "positions_A": [[3.288, -0.039, 21.284], [3.288, 1.868, 22.94], [3.289, 1.869, 19.63], [-0.012, -0.026, 16.335], [1.638, 0.928, 14.786], [-0.011, 1.883, 13.243], [0.0, 0.0, 10.091], [1.652, 0.954, 8.551], [0.0, 1.907, 7.0]]}, "structure_after_dft": {"cell_A": [[3.304, 0.0, 0.0], [-1.652, 2.861, 0.0], [0.0, 0.0, 29.94]], "symbols": ["Mo", "Se", "Se", "S", "Ta", "S", "S", "Ta", "S"], "positions_A": [[3.294, -0.027, 21.047], [3.294, 1.88, 22.704], [3.294, 1.88, 19.391], [-0.007, -0.018, 16.349], [1.645, 0.936, 14.804], [-0.007, 1.89, 13.256], [0.0, 0.0, 10.323], [1.652, 0.954, 8.779], [0.0, 1.907, 7.232]]}}, {"contact_thickness": "2 layers", "contact_strains": [0.0217, 0.0217], "area_A2": 122.88, "weight": 0.459, "values": {"electron_barrier_eV": 1.322, "hole_barrier_eV": 0.483, "work_function_of_slab_underside_eV": 5.207, "vacuum_level_change_on_adding_sheet_eV": -0.063, "rigid_work_of_separation_J_per_m2": 0.304, "spacing_between_outer_planes_A": 3.322}, "largest_force_eV_per_A": 0.013, "structure_from_learned_potential": {"cell_A": [[-3.304, 11.444, 0.0], [-8.259, -8.583, 0.0], [0.0, 0.0, 29.94]], "symbols": ["Mo", "Se", "Se", "Mo", "Se", "Se", "Mo", "Se", "Se", "Mo", "Se", "Se", "Mo", "Se", "Se", "Mo", "Se", "Se", "Mo", "Se", "Se", "Mo", "Se", "Se", "Mo", "Se", "Se", "Mo", "Se", "Se", "Mo", "Se", "Se", "Mo", "Se", "Se", "Mo", "Se", "Se", "S", "S", "S", "S", "S", "S", "S", "S", "S", "S", "S", "S", "Ta", "Ta", "Ta", "Ta", "Ta", "Ta", "Ta", "Ta", "Ta", "Ta", "Ta", "Ta", "S", "S", "S", "S", "S", "S", "S", "S", "S", "S", "S", "S", "S", "S", "S", "S", "S", "S", "S", "S", "S", "S", "S", "S", "Ta", "Ta", "Ta", "Ta", "Ta", "Ta", "Ta", "Ta", "Ta", "Ta", "Ta", "Ta", "S", "S", "S", "S", "S", "S", "S", "S", "S", "S", "S", "S"], "positions_A": [[-14.669, -5.033, 21.278], [-14.672, -3.126, 22.933], [-14.671, -3.123, 19.623], [-16.321, -2.169, 21.278], [-16.324, -0.263, 22.936], [-16.322, -0.257, 19.621], [-17.973, 0.692, 21.279], [-17.974, 2.598, 22.935], [-17.973, 2.6, 19.624], [-13.02, -2.171, 21.281], [-13.022, -0.265, 22.938], [-13.024, -0.258, 19.633], [-14.674, 0.695, 21.284], [-14.671, 2.602, 22.939], [-14.666, 2.607, 19.63], [-16.322, 3.555, 21.282], [-16.321, 5.462, 22.936], [-16.314, 5.462, 19.63], [-11.368, 0.688, 21.287], [-11.363, 2.597, 22.94], [-11.363, 2.594, 19.632], [-13.015, 3.554, 21.286], [-13.014, 5.462, 22.939], [-13.008, 5.461, 19.63], [-14.666, 6.415, 21.283], [-14.671, 8.321, 22.938], [-14.67, 8.321, 19.626], [-8.063, 0.688, 21.28], [-8.059, 2.595, 22.935], [-8.059, 2.591, 19.622], [-9.71, 3.548, 21.281], [-9.71, 5.457, 22.935], [-9.709, 5.456, 19.624], [-11.361, 6.414, 21.282], [-11.364, 8.32, 22.937], [-11.363, 8.32, 19.624], [-13.018, 9.27, 21.282], [-13.017, 11.178, 22.938], [-13.024, 11.174, 19.628], [0.001, 0.048, 16.005], [-1.564, 5.816, 16.203], [-2.484, 2.437, 16.146], [-3.28, -1.018, 16.094], [-4.069, -4.298, 16.025], [-3.947, 8.121, 16.134], [-4.889, 4.765, 16.154], [-5.759, 1.445, 16.281], [-6.542, -1.812, 16.276], [-7.433, -5.086, 16.131], [-8.307, 3.834, 16.097], [-8.971, 0.543, 16.26], [-2.2, 0.543, 14.698], [-3.416, 6.116, 14.664], [-4.518, 2.742, 14.663], [-5.302, -0.367, 14.672], [-6.076, -3.487, 14.643], [-5.788, 8.388, 14.668], [-6.784, 4.976, 14.701], [-7.576, 1.845, 14.667], [-8.351, -1.258, 14.681], [-9.478, -4.596, 14.672], [-10.363, 4.538, 14.661], [-10.668, 0.936, 14.635], [-4.614, 10.023, 13.316], [-3.051, 4.268, 13.142], [-3.897, 0.95, 13.082], [-4.566, -2.342, 13.245], [-8.787, 5.786, 13.315], [-5.446, 6.571, 13.198], [-6.322, 3.298, 13.078], [-7.111, 0.039, 13.063], [-7.977, -3.281, 13.201], [-8.909, -6.622, 13.214], [-9.582, 2.493, 13.235], [-10.38, -0.946, 13.188], [0.0, 0.0, 9.956], [-1.652, 5.722, 9.956], [-2.478, 2.384, 9.956], [-3.304, -0.954, 9.956], [-4.13, -4.292, 9.956], [-4.13, 8.106, 9.956], [-4.956, 4.768, 9.956], [-5.781, 1.43, 9.956], [-6.607, -1.907, 9.956], [-7.433, -5.245, 9.956], [-8.259, 3.815, 9.956], [-9.085, 0.477, 9.956], [-1.927, 0.477, 8.48], [-3.579, 6.199, 8.48], [-4.405, 2.861, 8.48], [-5.231, -0.477, 8.48], [-6.057, -3.815, 8.48], [-6.057, 8.583, 8.48], [-6.883, 5.245, 8.48], [-7.708, 1.907, 8.48], [-8.534, -1.43, 8.48], [-9.36, -4.768, 8.48], [-10.186, 4.292, 8.48], [-11.012, 0.954, 8.48], [-4.68, 10.014, 7.0], [-3.028, 4.292, 7.0], [-3.854, 0.954, 7.0], [-4.68, -2.384, 7.0], [-8.81, 5.722, 7.0], [-5.506, 6.676, 7.0], [-6.332, 3.338, 7.0], [-7.158, 0.0, 7.0], [-7.984, -3.338, 7.0], [-8.81, -6.676, 7.0], [-9.636, 2.384, 7.0], [-10.462, -0.954, 7.0]]}, "structure_after_dft": {"cell_A": [[-3.304, 11.444, 0.0], [-8.259, -8.583, 0.0], [0.0, 0.0, 29.94]], "symbols": ["Mo", "Se", "Se", "Mo", "Se", "Se", "Mo", "Se", "Se", "Mo", "Se", "Se", "Mo", "Se", "Se", "Mo", "Se", "Se", "Mo", "Se", "Se", "Mo", "Se", "Se", "Mo", "Se", "Se", "Mo", "Se", "Se", "Mo", "Se", "Se", "Mo", "Se", "Se", "Mo", "Se", "Se", "S", "S", "S", "S", "S", "S", "S", "S", "S", "S", "S", "S", "Ta", "Ta", "Ta", "Ta", "Ta", "Ta", "Ta", "Ta", "Ta", "Ta", "Ta", "Ta", "S", "S", "S", "S", "S", "S", "S", "S", "S", "S", "S", "S", "S", "S", "S", "S", "S", "S", "S", "S", "S", "S", "S", "S", "Ta", "Ta", "Ta", "Ta", "Ta", "Ta", "Ta", "Ta", "Ta", "Ta", "Ta", "Ta", "S", "S", "S", "S", "S", "S", "S", "S", "S", "S", "S", "S"], "positions_A": [[-14.661, -5.025, 21.092], [-14.664, -3.119, 22.752], [-14.664, -3.115, 19.434], [-16.311, -2.16, 21.094], [-16.318, -0.255, 22.757], [-16.315, -0.246, 19.436], [-17.966, 0.701, 21.098], [-17.966, 2.607, 22.757], [-17.966, 2.611, 19.443], [-13.013, -2.166, 21.098], [-13.018, -0.26, 22.762], [-13.021, -0.251, 19.454], [-14.668, 0.704, 21.105], [-14.664, 2.611, 22.763], [-14.658, 2.618, 19.453], [-16.314, 3.566, 21.102], [-16.313, 5.472, 22.755], [-16.305, 5.471, 19.44], [-11.362, 0.692, 21.111], [-11.352, 2.603, 22.765], [-11.356, 2.597, 19.455], [-13.004, 3.56, 21.11], [-13.002, 5.471, 22.761], [-12.994, 5.465, 19.451], [-14.656, 6.421, 21.1], [-14.664, 8.325, 22.758], [-14.662, 8.325, 19.44], [-8.058, 0.693, 21.1], [-8.049, 2.602, 22.755], [-8.054, 2.594, 19.438], [-9.7, 3.554, 21.101], [-9.697, 5.464, 22.756], [-9.698, 5.46, 19.44], [-11.347, 6.42, 21.102], [-11.354, 8.327, 22.758], [-11.355, 8.326, 19.44], [-13.011, 9.273, 21.102], [-13.01, 11.181, 22.762], [-13.022, 11.177, 19.452], [0.009, 0.037, 15.958], [-1.562, 5.808, 16.178], [-2.483, 2.452, 16.148], [-3.292, -0.988, 16.055], [-4.086, -4.29, 15.99], [-3.97, 8.122, 16.102], [-4.868, 4.78, 16.172], [-5.74, 1.462, 16.239], [-6.546, -1.804, 16.239], [-7.43, -5.107, 16.122], [-8.276, 3.834, 16.057], [-8.955, 0.544, 16.204], [-2.172, 0.602, 14.667], [-3.401, 6.101, 14.637], [-4.494, 2.805, 14.659], [-5.307, -0.371, 14.644], [-6.137, -3.513, 14.612], [-5.817, 8.42, 14.643], [-6.718, 5.015, 14.674], [-7.568, 1.871, 14.633], [-8.393, -1.321, 14.628], [-9.465, -4.612, 14.643], [-10.34, 4.536, 14.628], [-10.688, 0.9, 14.596], [-4.623, 10.04, 13.282], [-3.047, 4.269, 13.11], [-3.91, 0.962, 13.069], [-4.6, -2.334, 13.213], [-8.775, 5.784, 13.283], [-5.444, 6.602, 13.161], [-6.324, 3.3, 13.046], [-7.138, 0.027, 13.051], [-7.993, -3.292, 13.121], [-8.886, -6.626, 13.162], [-9.574, 2.474, 13.196], [-10.397, -0.964, 13.124], [0.0, 0.0, 10.206], [-1.652, 5.722, 10.206], [-2.478, 2.384, 10.206], [-3.304, -0.954, 10.206], [-4.13, -4.292, 10.206], [-4.13, 8.106, 10.206], [-4.956, 4.768, 10.206], [-5.781, 1.43, 10.206], [-6.607, -1.907, 10.206], [-7.433, -5.245, 10.206], [-8.259, 3.815, 10.206], [-9.085, 0.477, 10.206], [-1.927, 0.477, 8.72], [-3.579, 6.199, 8.72], [-4.405, 2.861, 8.72], [-5.231, -0.477, 8.72], [-6.057, -3.815, 8.72], [-6.057, 8.583, 8.72], [-6.883, 5.245, 8.72], [-7.708, 1.907, 8.72], [-8.534, -1.43, 8.72], [-9.36, -4.768, 8.72], [-10.186, 4.292, 8.72], [-11.012, 0.954, 8.72], [-4.68, 10.014, 7.231], [-3.028, 4.292, 7.231], [-3.854, 0.954, 7.231], [-4.68, -2.384, 7.231], [-8.81, 5.722, 7.231], [-5.506, 6.676, 7.231], [-6.332, 3.338, 7.231], [-7.158, 0.0, 7.231], [-7.984, -3.338, 7.231], [-8.81, -6.676, 7.231], [-9.636, 2.384, 7.231], [-10.462, -0.954, 7.231]]}}], "notes_on_the_results": {"notes": ["in the second cell, the contact's top layer has distorted, by up to 0.30 Å, as in a charge density wave that fits this cell or by the sheet's pull, while the slab's bottom was held flat, so the barriers and the step in the vacuum level include any change that this makes in the contact"]}, "run_times": ["starting structure from the learned potential PET-MAD, 2 runs (9 to 111 atoms): 19 to 97 s each on 16 vCPUs (AMD EPYC, Intel Xeon).", "r²SCAN+rVV10 relaxation in our DFT code (9 atoms): 48 s on 16 vCPUs (AMD EPYC).", "r²SCAN+rVV10 single point in our DFT code (9 atoms): 16 s on 16 vCPUs (AMD EPYC).", "r²SCAN+rVV10 single points on the whole and its two parts in our DFT code (9 atoms): 20 s on 16 vCPUs (Intel Xeon).", "r²SCAN+rVV10 relaxation in our DFT code (111 atoms): 525 s on 60 vCPUs (AMD EPYC).", "r²SCAN+rVV10 single point in our DFT code (111 atoms): 269 s on 60 vCPUs (AMD EPYC).", "r²SCAN+rVV10 single points on the whole and its two parts in our DFT code (111 atoms): 166 s on 60 vCPUs (AMD EPYC)."]}